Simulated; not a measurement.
{"material": "amorphous Si₀.₉Ti₀.₁O₁.₇₁N₀.₁₉ on GaN", "family": "amorphous insulators on GaN and silicon carbide", "design": {"channel": "GaN", "host": "Si", "guest": "Ti", "share": 0.1, "nitrogen": 0.1}, "what": "one periodic stack of amorphous Si₀.₉Ti₀.₁O₁.₇₁N₀.₁₉ and GaN(0001), with two interfaces", "formula": "Ga120Ti4H18N128O79Si37", "method": "Quenched from the melt with the learned potential PET-MAD, and partly relaxed in r²SCAN with the channel's inner planes held. The barriers use this stack's line-up, HSE06 edges for the channel, and dielectric-dependent PBE0 edges for the vibrating glass. The channel is two mirrored halves, whose backs are capped with hydrogen and face each other across a gap.", "check_against_measurements": {"summary": "Barriers for holes were compared with 18 photoemission values from three groups, mostly of simple oxides on GaN. A change of insulator within one group's values was 0.63 eV off, against 1.03 eV for predicting no change, but among the metal oxides alone it was hardly better than predicting no change. Barriers for electrons failed the same check (1.6 eV off, no better than no change), and oxynitrides, the interface's own dipole and the other properties are unchecked.", "properties": {"barrier for holes": {"bar": "missed, with an error in a change of 0.63 eV, where 0.5 was allowed and predicting no change gives 1.03", "least_change_taken_as_resolved": "0.65 eV"}}, "failed": {"barrier for electrons": "an error in a change of 1.63 eV, against a bar of 0.50 and 1.60 for predicting no change"}}, "known_limit": "Against 12 measured cases on GaN and SiC, ten of this method's conduction edges were within about 0.8 eV, as often high as low. MgO's was about 3 eV too low, and that of an oxide of Al and Ti 1.5 eV too high. So a change in the barrier for electrons between insulators was no better than predicting none.", "caveats": ["By our own rule, a cell is partly crystallised if its cations' strongest Bragg peak is over half a perfect crystal's. Glassy ones have 0.15 to 0.4 of it, and some lie between.", "The hybrid's gaps of these glasses can miss those of real films by about 2 eV either way. Silica's is 9.9 eV against a measured 8.9 (Afanas'ev and Stesmans, 2000), and MgO's barriers on GaN are 2.3 eV for holes and 0.1 for electrons, against a measured 1.2 and 2.8 (Supardan and colleagues, 2019)."], "against_photoemission": "This very pair wasn't compared. In the check's SiO₂ on GaN, the barrier for holes is within 0.1 eV of the median of 2 series of measurements (whose values span 1.2 eV). Nitrogen moves the valence edge, and this design may miss by another amount.", "quench_ps": 13.8, "partly_crystallised": false, "strongest_bragg_peak_of_the_cations": 0.258, "barriers_ev": {"electrons": 3.576, "holes": 0.664}, "r2scan_gap_at_one_k_point_ev": 0.059, "largest_force_left_ev_angstrom": 0.085, "structure_from_learned_potential": {"lattice_angstrom": [[9.567, 5.524, 0.0], [-9.567, 5.524, 0.0], [0.0, 0.0, 46.641]], "sites_fractional": [["Ga", 0.0021, 0.501, 0.6023], ["Ga", 0.1591, 0.8291, 0.6019], ["Ga", 0.9938, 0.0036, 0.5991], ["Ga", 0.1634, 0.326, 0.5967], ["Ga", 0.3333, 0.6581, 0.6025], ["Ga", 0.338, 0.1652, 0.6046], ["Ga", 0.5012, 0.4963, 0.5954], ["Ga", 0.6666, 0.8337, 0.6016], ["Ga", 0.5018, 0.9968, 0.6048], ["Ga", 0.6697, 0.3336, 0.6011], ["Ga", 0.8325, 0.668, 0.6034], ["Ga", 0.831, 0.1652, 0.6016], ["N", 0.1692, 0.6654, 0.589], ["N", 0.3321, 0.9955, 0.5906], ["N", 0.1721, 0.1622, 0.5873], ["N", 0.3314, 0.4943, 0.5857], ["N", 0.4965, 0.8283, 0.5893], ["N", 0.5013, 0.3267, 0.5873], ["N", 0.668, 0.6671, 0.5874], ["N", 0.8252, 0.9996, 0.5859], ["N", 0.6612, 0.164, 0.5879], ["N", 0.835, 0.5041, 0.5884], ["N", 0.9934, 0.8344, 0.588], ["N", 0.9995, 0.3325, 0.5873], ["Ga", 0.1673, 0.6663, 0.5465], ["Ga", 0.3339, 0.9996, 0.5473], ["Ga", 0.1684, 0.1654, 0.5454], ["Ga", 0.3327, 0.5002, 0.5444], ["Ga", 0.4996, 0.8331, 0.5468], ["Ga", 0.4999, 0.3304, 0.5454], ["Ga", 0.6687, 0.6685, 0.5454], ["Ga", 0.8317, 0.0003, 0.5451], ["Ga", 0.6654, 0.1656, 0.5462], ["Ga", 0.8335, 0.501, 0.5462], ["Ga", 0.9987, 0.833, 0.546], ["Ga", 0.9987, 0.3331, 0.5455], ["N", 0.0, 0.5, 0.5322], ["N", 0.1667, 0.8333, 0.5322], ["N", 0.0, 0.0, 0.5322], ["N", 0.1667, 0.3333, 0.5322], ["N", 0.3333, 0.6667, 0.5322], ["N", 0.3333, 0.1667, 0.5322], ["N", 0.5, 0.5, 0.5322], ["N", 0.6667, 0.8333, 0.5322], ["N", 0.5, 0.0, 0.5322], ["N", 0.6667, 0.3333, 0.5322], ["N", 0.8333, 0.6667, 0.5322], ["N", 0.8333, 0.1667, 0.5322], ["Ga", 0.0, 0.5, 0.4902], ["Ga", 0.1667, 0.8333, 0.4902], ["Ga", 0.0, 0.0, 0.4902], ["Ga", 0.1667, 0.3333, 0.4902], ["Ga", 0.3333, 0.6667, 0.4902], ["Ga", 0.3333, 0.1667, 0.4902], ["Ga", 0.5, 0.5, 0.4902], ["Ga", 0.6667, 0.8333, 0.4902], ["Ga", 0.5, 0.0, 0.4902], ["Ga", 0.6667, 0.3333, 0.4902], ["Ga", 0.8333, 0.6667, 0.4902], ["Ga", 0.8333, 0.1667, 0.4902], ["N", 0.1667, 0.6667, 0.4765], ["N", 0.3333, 1.0, 0.4765], ["N", 0.1667, 0.1667, 0.4765], ["N", 0.3333, 0.5, 0.4765], ["N", 0.5, 0.8333, 0.4765], ["N", 0.5, 0.3333, 0.4765], ["N", 0.6667, 0.6667, 0.4765], ["N", 0.8333, 1.0, 0.4765], ["N", 0.6667, 0.1667, 0.4765], ["N", 0.8333, 0.5, 0.4765], ["N", 0.0, 0.8333, 0.4765], ["N", 1.0, 0.3333, 0.4765], ["Ga", 0.1667, 0.6667, 0.4345], ["Ga", 0.3333, 1.0, 0.4345], ["Ga", 0.1667, 0.1667, 0.4345], ["Ga", 0.3333, 0.5, 0.4345], ["Ga", 0.5, 0.8333, 0.4345], ["Ga", 0.5, 0.3333, 0.4345], ["Ga", 0.6667, 0.6667, 0.4345], ["Ga", 0.8333, 1.0, 0.4345], ["Ga", 0.6667, 0.1667, 0.4345], ["Ga", 0.8333, 0.5, 0.4345], ["Ga", 0.0, 0.8333, 0.4345], ["Ga", 1.0, 0.3333, 0.4345], ["N", 0.0, 0.5, 0.4208], ["N", 0.1667, 0.8333, 0.4208], ["N", 0.0, 0.0, 0.4208], ["N", 0.1667, 0.3333, 0.4208], ["N", 0.3333, 0.6667, 0.4208], ["N", 0.3333, 0.1667, 0.4208], ["N", 0.5, 0.5, 0.4208], ["N", 0.6667, 0.8333, 0.4208], ["N", 0.5, 0.0, 0.4208], ["N", 0.6667, 0.3333, 0.4208], ["N", 0.8333, 0.6667, 0.4208], ["N", 0.8333, 0.1667, 0.4208], ["Ga", 0.0, 0.5, 0.3788], ["Ga", 0.1667, 0.8333, 0.3788], ["Ga", 0.0, 0.0, 0.3788], ["Ga", 0.1667, 0.3333, 0.3788], ["Ga", 0.3333, 0.6667, 0.3788], ["Ga", 0.3333, 0.1667, 0.3788], ["Ga", 0.5, 0.5, 0.3788], ["Ga", 0.6667, 0.8333, 0.3788], ["Ga", 0.5, 0.0, 0.3788], ["Ga", 0.6667, 0.3333, 0.3788], ["Ga", 0.8333, 0.6667, 0.3788], ["Ga", 0.8333, 0.1667, 0.3788], ["N", 0.1667, 0.6667, 0.3651], ["N", 0.3333, 1.0, 0.3651], ["N", 0.1667, 0.1667, 0.3651], ["N", 0.3333, 0.5, 0.3651], ["N", 0.5, 0.8333, 0.3651], ["N", 0.5, 0.3333, 0.3651], ["N", 0.6667, 0.6667, 0.3651], ["N", 0.8333, 1.0, 0.3651], ["N", 0.6667, 0.1667, 0.3651], ["N", 0.8333, 0.5, 0.3651], ["N", 0.0, 0.8333, 0.3651], ["N", 1.0, 0.3333, 0.3651], ["H", 0.3333, 1.0, 0.3432], ["H", 0.1667, 0.1667, 0.3432], ["H", 0.3333, 0.5, 0.3432], ["H", 0.5, 0.8333, 0.3432], ["H", 0.6667, 0.6667, 0.3432], ["H", 0.6667, 0.1667, 0.3432], ["H", 0.8333, 0.5, 0.3432], ["H", 0.0, 0.8333, 0.3432], ["H", 1.0, 0.3333, 0.3432], ["Ga", 0.0064, 0.5057, 0.0036], ["Ga", 0.1695, 0.8328, 0.0023], ["Ga", 0.0037, 0.0048, 0.005], ["Ga", 0.1579, 0.3283, 0.0005], ["Ga", 0.3393, 0.6696, 0.0021], ["Ga", 0.3266, 0.1548, 0.0002], ["Ga", 0.4999, 0.4972, 0.0064], ["Ga", 0.6671, 0.8268, 0.9943], ["Ga", 0.4974, 0.9988, 0.9989], ["Ga", 0.6684, 0.336, 0.0016], ["Ga", 0.8406, 0.6653, 0.9993], ["Ga", 0.8339, 0.177, 0.0006], ["N", 0.1736, 0.6714, 0.0166], ["N", 0.335, 0.9969, 0.0158], ["N", 0.1692, 0.169, 0.0149], ["N", 0.3303, 0.495, 0.013], ["N", 0.5105, 0.837, 0.0122], ["N", 0.4947, 0.3268, 0.013], ["N", 0.6706, 0.665, 0.0122], ["N", 0.8316, 0.0018, 0.0095], ["N", 0.6645, 0.1657, 0.0132], ["N", 0.836, 0.501, 0.0151], ["N", 0.0026, 0.837, 0.014], ["N", 0.9981, 0.3343, 0.0156], ["Ga", 0.1677, 0.6677, 0.0572], ["Ga", 0.3339, 0.9993, 0.0565], ["Ga", 0.1683, 0.1678, 0.0566], ["Ga", 0.3313, 0.4993, 0.0564], ["Ga", 0.5023, 0.835, 0.0549], ["Ga", 0.499, 0.3307, 0.0563], ["Ga", 0.6691, 0.6687, 0.0556], ["Ga", 0.8314, 0.9998, 0.0553], ["Ga", 0.6658, 0.1658, 0.0557], ["Ga", 0.834, 0.5004, 0.0564], ["Ga", 0.0009, 0.8329, 0.0565], ["Ga", 0.9996, 0.3334, 0.0568], ["N", 0.0, 0.5, 0.0694], ["N", 0.1667, 0.8333, 0.0694], ["N", 0.0, 0.0, 0.0694], ["N", 0.1667, 0.3333, 0.0694], ["N", 0.3333, 0.6667, 0.0694], ["N", 0.3333, 0.1667, 0.0694], ["N", 0.5, 0.5, 0.0694], ["N", 0.6667, 0.8333, 0.0694], ["N", 0.5, 0.0, 0.0694], ["N", 0.6667, 0.3333, 0.0694], ["N", 0.8333, 0.6667, 0.0694], ["N", 0.8333, 0.1667, 0.0694], ["Ga", 0.0, 0.5, 0.1114], ["Ga", 0.1667, 0.8333, 0.1114], ["Ga", 0.0, 0.0, 0.1114], ["Ga", 0.1667, 0.3333, 0.1114], ["Ga", 0.3333, 0.6667, 0.1114], ["Ga", 0.3333, 0.1667, 0.1114], ["Ga", 0.5, 0.5, 0.1114], ["Ga", 0.6667, 0.8333, 0.1114], ["Ga", 0.5, 0.0, 0.1114], ["Ga", 0.6667, 0.3333, 0.1114], ["Ga", 0.8333, 0.6667, 0.1114], ["Ga", 0.8333, 0.1667, 0.1114], ["N", 0.1667, 0.6667, 0.1251], ["N", 0.3333, 1.0, 0.1251], ["N", 0.1667, 0.1667, 0.1251], ["N", 0.3333, 0.5, 0.1251], ["N", 0.5, 0.8333, 0.1251], ["N", 0.5, 0.3333, 0.1251], ["N", 0.6667, 0.6667, 0.1251], ["N", 0.8333, 1.0, 0.1251], ["N", 0.6667, 0.1667, 0.1251], ["N", 0.8333, 0.5, 0.1251], ["N", 0.0, 0.8333, 0.1251], ["N", 1.0, 0.3333, 0.1251], ["Ga", 0.1667, 0.6667, 0.1671], ["Ga", 0.3333, 1.0, 0.1671], ["Ga", 0.1667, 0.1667, 0.1671], ["Ga", 0.3333, 0.5, 0.1671], ["Ga", 0.5, 0.8333, 0.1671], ["Ga", 0.5, 0.3333, 0.1671], ["Ga", 0.6667, 0.6667, 0.1671], ["Ga", 0.8333, 1.0, 0.1671], ["Ga", 0.6667, 0.1667, 0.1671], ["Ga", 0.8333, 0.5, 0.1671], ["Ga", 0.0, 0.8333, 0.1671], ["Ga", 1.0, 0.3333, 0.1671], ["N", 0.0, 0.5, 0.1808], ["N", 0.1667, 0.8333, 0.1808], ["N", 0.0, 0.0, 0.1808], ["N", 0.1667, 0.3333, 0.1808], ["N", 0.3333, 0.6667, 0.1808], ["N", 0.3333, 0.1667, 0.1808], ["N", 0.5, 0.5, 0.1808], ["N", 0.6667, 0.8333, 0.1808], ["N", 0.5, 0.0, 0.1808], ["N", 0.6667, 0.3333, 0.1808], ["N", 0.8333, 0.6667, 0.1808], ["N", 0.8333, 0.1667, 0.1808], ["Ga", 0.0, 0.5, 0.2227], ["Ga", 0.1667, 0.8333, 0.2227], ["Ga", 0.0, 0.0, 0.2227], ["Ga", 0.1667, 0.3333, 0.2227], ["Ga", 0.3333, 0.6667, 0.2227], ["Ga", 0.3333, 0.1667, 0.2227], ["Ga", 0.5, 0.5, 0.2227], ["Ga", 0.6667, 0.8333, 0.2227], ["Ga", 0.5, 0.0, 0.2227], ["Ga", 0.6667, 0.3333, 0.2227], ["Ga", 0.8333, 0.6667, 0.2227], ["Ga", 0.8333, 0.1667, 0.2227], ["N", 0.1667, 0.6667, 0.2365], ["N", 0.3333, 1.0, 0.2365], ["N", 0.1667, 0.1667, 0.2365], ["N", 0.3333, 0.5, 0.2365], ["N", 0.5, 0.8333, 0.2365], ["N", 0.5, 0.3333, 0.2365], ["N", 0.6667, 0.6667, 0.2365], ["N", 0.8333, 1.0, 0.2365], ["N", 0.6667, 0.1667, 0.2365], ["N", 0.8333, 0.5, 0.2365], ["N", 0.0, 0.8333, 0.2365], ["N", 1.0, 0.3333, 0.2365], ["H", 0.3333, 1.0, 0.2583], ["H", 0.1667, 0.1667, 0.2583], ["H", 0.3333, 0.5, 0.2583], ["H", 0.5, 0.8333, 0.2583], ["H", 0.6667, 0.6667, 0.2583], ["H", 0.6667, 0.1667, 0.2583], ["H", 0.8333, 0.5, 0.2583], ["H", 0.0, 0.8333, 0.2583], ["H", 1.0, 0.3333, 0.2583], ["O", 0.6897, 0.8473, 0.7901], ["O", 0.2043, 0.6984, 0.6771], ["O", 0.5618, 0.1496, 0.6881], ["O", 0.3352, 0.5963, 0.64], ["Si", 0.1361, 0.7928, 0.6695], ["O", 0.6335, 0.2643, 0.7948], ["N", 0.7527, 0.0612, 0.8761], ["O", 0.8913, 0.1932, 0.7292], ["Si", 0.5081, 0.4945, 0.8234], ["O", 0.7018, 0.377, 0.6429], ["N", 0.3033, 0.9825, 0.9121], ["O", 0.3534, 0.6163, 0.7033], ["O", 0.9204, 0.687, 0.9642], ["O", 0.9787, 0.4895, 0.6412], ["Si", 0.8004, 0.3522, 0.7968], ["Si", 0.6025, 0.9312, 0.7881], ["Ti", 0.9454, 0.8302, 0.7165], ["Si", 0.7405, 0.7691, 0.6631], ["Si", 0.3206, 0.7393, 0.7015], ["Si", 0.1997, 0.6613, 0.9523], ["Si", 0.8591, 0.1966, 0.6956], ["O", 0.5107, 0.5194, 0.8586], ["Si", 0.5671, 0.0138, 0.6762], ["O", 0.1389, 0.0981, 0.6739], ["Si", 0.2896, 0.1083, 0.6743], ["O", 0.6185, 0.4577, 0.7628], ["O", 0.7391, 0.6238, 0.9239], ["O", 0.3522, 0.6458, 0.8725], ["O", 0.6177, 0.99, 0.821], ["N", 0.0032, 0.1046, 0.8732], ["Ti", 0.7798, 0.6201, 0.7815], ["O", 0.9018, 0.8116, 0.7798], ["O", 0.802, 0.8642, 0.9042], ["Si", 0.3361, 0.4578, 0.6487], ["O", 0.9165, 0.9441, 0.8262], ["Si", 0.4554, 0.559, 0.6997], ["O", 0.1825, 0.1238, 0.825], ["O", 0.3425, 0.6737, 0.9629], ["O", 0.5403, 0.6651, 0.9069], ["Si", 0.8392, 0.3564, 0.6527], ["O", 0.8439, 0.2584, 0.9582], ["O", 0.3376, 0.9793, 0.7424], ["Si", 0.2708, 0.0801, 0.7383], ["O", 0.4655, 0.8808, 0.6961], ["O", 0.8843, 0.4876, 0.9246], ["Si", 0.8627, 0.0274, 0.8947], ["O", 0.4994, 0.5367, 0.7311], ["N", 0.3541, 0.1771, 0.7078], ["O", 0.8584, 0.515, 0.7864], ["O", 0.9245, 0.0704, 0.776], ["O", 0.2628, 0.077, 0.9647], ["O", 0.0998, 0.9814, 0.7327], ["O", 0.7241, 0.0503, 0.6862], ["Si", 0.0054, 0.4661, 0.8409], ["Si", 0.278, 0.2308, 0.7994], ["O", 0.5618, 0.2339, 0.7444], ["Si", 0.3135, 0.8422, 0.7581], ["O", 0.6083, 0.7893, 0.8546], ["O", 0.2041, 0.7801, 0.8737], ["O", 0.2084, 0.8159, 0.9617], ["Si", 0.7526, 0.3238, 0.9398], ["Si", 0.8925, 0.6521, 0.9309], ["O", 0.7873, 0.6611, 0.7352], ["N", 0.45, 0.3367, 0.8084], ["O", 0.8538, 0.8646, 0.6879], ["O", 0.6951, 0.8448, 0.6404], ["Si", 0.0536, 0.0325, 0.847], ["O", 0.1249, 0.4246, 0.8347], ["O", 0.055, 0.6179, 0.8263], ["O", 0.0187, 0.7643, 0.9111], ["Si", 0.1898, 0.69, 0.8056], ["O", 0.8968, 0.0919, 0.9277], ["Si", 0.231, 0.4618, 0.8069], ["O", 0.9685, 0.0702, 0.6333], ["Si", 0.8609, 0.9217, 0.7932], ["Si", 0.6364, 0.5183, 0.7296], ["O", 0.0813, 0.7839, 0.6377], ["Si", 0.5029, 0.6492, 0.8728], ["Si", 0.6321, 0.9469, 0.8535], ["O", 0.8426, 0.332, 0.6872], ["O", 0.658, 0.2247, 0.9155], ["Ti", 0.6238, 0.4855, 0.6628], ["O", 0.3241, 0.7713, 0.8268], ["O", 0.0652, 0.5311, 0.9667], ["O", 0.7821, 0.6589, 0.6449], ["O", 0.0821, 0.2531, 0.9655], ["O", 0.0155, 0.7523, 0.6945], ["N", 0.3282, 0.1775, 0.7693], ["O", 0.0336, 0.3597, 0.9173], ["Si", 0.5301, 0.2389, 0.7109], ["O", 0.5205, 0.9852, 0.6434], ["O", 0.1977, 0.3183, 0.7916], ["Si", 0.0285, 0.4945, 0.9073], ["O", 0.2556, 0.7281, 0.733], ["O", 0.8503, 0.3585, 0.8299], ["O", 0.4699, 0.0197, 0.9606], ["O", 0.1919, 0.7978, 0.7824], ["O", 0.2015, 0.5682, 0.7883], ["O", 0.2601, 0.9499, 0.6759], ["Si", 0.8522, 0.1558, 0.7621], ["Si", 0.0678, 0.1715, 0.6573], ["N", 0.6068, 0.6358, 0.6811], ["O", 0.1879, 0.3179, 0.6386], ["O", 0.4785, 0.1833, 0.8675], ["O", 0.4813, 0.9225, 0.8699], ["O", 0.1668, 0.6318, 0.9186], ["O", 0.677, 0.7868, 0.9566], ["O", 0.3545, 0.417, 0.6812], ["O", 0.3685, 0.1825, 0.6446], ["O", 0.0026, 0.2264, 0.6805], ["O", 0.4776, 0.4625, 0.6352], ["Si", 0.3347, 0.7746, 0.861], ["O", 0.6808, 0.3709, 0.9633], ["Si", 0.9742, 0.2424, 0.9416], ["Si", 0.6872, 0.7402, 0.924], ["Si", 0.5155, 0.2846, 0.7763], ["O", 0.9944, 0.4881, 0.8747], ["O", 0.1046, 0.9441, 0.8674], ["O", 0.4471, 0.8496, 0.7748], ["Ti", 0.5012, 0.0957, 0.892], ["Si", 0.3178, 0.9841, 0.9479], ["O", 0.8129, 0.2144, 0.6379], ["Si", 0.1576, 0.876, 0.8915], ["N", 0.6236, 0.4151, 0.701], ["O", 0.8907, 0.2972, 0.7793], ["O", 0.6697, 0.5958, 0.812], ["O", 0.6855, 0.0565, 0.7657], ["O", 0.3961, 0.5468, 0.8151]]}, "structure_after_r2scan": {"lattice_angstrom": [[9.567, 5.524, 0.0], [-9.567, 5.524, 0.0], [0.0, 0.0, 46.641]], "sites_fractional": [["Ga", 0.003, 0.5029, 0.6025], ["Ga", 0.1584, 0.8282, 0.6015], ["Ga", 0.9941, 0.0087, 0.5993], ["Ga", 0.1637, 0.3291, 0.5978], ["Ga", 0.3349, 0.6635, 0.6007], ["Ga", 0.3352, 0.1636, 0.6048], ["Ga", 0.498, 0.4955, 0.598], ["Ga", 0.6677, 0.8348, 0.6014], ["Ga", 0.5024, 1.0, 0.6042], ["Ga", 0.6716, 0.3359, 0.6013], ["Ga", 0.8346, 0.6695, 0.6037], ["Ga", 0.8323, 0.1663, 0.6027], ["N", 0.169, 0.6658, 0.5879], ["N", 0.3308, 0.9954, 0.5902], ["N", 0.173, 0.1664, 0.5874], ["N", 0.3319, 0.4954, 0.5859], ["N", 0.4996, 0.8329, 0.5886], ["N", 0.5008, 0.3282, 0.5884], ["N", 0.6654, 0.6648, 0.588], ["N", 0.8255, 0.0012, 0.5856], ["N", 0.6626, 0.1664, 0.5877], ["N", 0.8367, 0.506, 0.5882], ["N", 0.9943, 0.8387, 0.5882], ["N", 0.9994, 0.3336, 0.5876], ["Ga", 0.1668, 0.6661, 0.5461], ["Ga", 0.3336, 0.9996, 0.5473], ["Ga", 0.1685, 0.1663, 0.5457], ["Ga", 0.3331, 0.4998, 0.5447], ["Ga", 0.5005, 0.8342, 0.5466], ["Ga", 0.5, 0.3312, 0.5461], ["Ga", 0.6676, 0.6675, 0.5461], ["Ga", 0.8317, 0.0006, 0.5451], ["Ga", 0.6658, 0.1661, 0.5464], ["Ga", 0.8339, 0.5013, 0.5464], ["Ga", 0.9985, 0.8336, 0.5462], ["Ga", 0.9987, 0.3331, 0.5459], ["N", 0.0, 0.5, 0.5322], ["N", 0.1667, 0.8333, 0.5322], ["N", 0.0, 0.0, 0.5322], ["N", 0.1667, 0.3333, 0.5322], ["N", 0.3333, 0.6667, 0.5322], ["N", 0.3333, 0.1667, 0.5322], ["N", 0.5, 0.5, 0.5322], ["N", 0.6667, 0.8333, 0.5322], ["N", 0.5, 0.0, 0.5322], ["N", 0.6667, 0.3333, 0.5322], ["N", 0.8333, 0.6667, 0.5322], ["N", 0.8333, 0.1667, 0.5322], ["Ga", 0.0, 0.5, 0.4902], ["Ga", 0.1667, 0.8333, 0.4902], ["Ga", 0.0, 0.0, 0.4902], ["Ga", 0.1667, 0.3333, 0.4902], ["Ga", 0.3333, 0.6667, 0.4902], ["Ga", 0.3333, 0.1667, 0.4902], ["Ga", 0.5, 0.5, 0.4902], ["Ga", 0.6667, 0.8333, 0.4902], ["Ga", 0.5, 0.0, 0.4902], ["Ga", 0.6667, 0.3333, 0.4902], ["Ga", 0.8333, 0.6667, 0.4902], ["Ga", 0.8333, 0.1667, 0.4902], ["N", 0.1667, 0.6667, 0.4765], ["N", 0.3333, 1.0, 0.4765], ["N", 0.1667, 0.1667, 0.4765], ["N", 0.3333, 0.5, 0.4765], ["N", 0.5, 0.8333, 0.4765], ["N", 0.5, 0.3333, 0.4765], ["N", 0.6667, 0.6667, 0.4765], ["N", 0.8333, 1.0, 0.4765], ["N", 0.6667, 0.1667, 0.4765], ["N", 0.8333, 0.5, 0.4765], ["N", 0.0, 0.8333, 0.4765], ["N", 1.0, 0.3333, 0.4765], ["Ga", 0.1667, 0.6667, 0.4345], ["Ga", 0.3333, 1.0, 0.4345], ["Ga", 0.1667, 0.1667, 0.4345], ["Ga", 0.3333, 0.5, 0.4345], ["Ga", 0.5, 0.8333, 0.4345], ["Ga", 0.5, 0.3333, 0.4345], ["Ga", 0.6667, 0.6667, 0.4345], ["Ga", 0.8333, 1.0, 0.4345], ["Ga", 0.6667, 0.1667, 0.4345], ["Ga", 0.8333, 0.5, 0.4345], ["Ga", 0.0, 0.8333, 0.4345], ["Ga", 1.0, 0.3333, 0.4345], ["N", 0.0, 0.5, 0.4208], ["N", 0.1667, 0.8333, 0.4208], ["N", 0.0, 0.0, 0.4208], ["N", 0.1667, 0.3333, 0.4208], ["N", 0.3333, 0.6667, 0.4208], ["N", 0.3333, 0.1667, 0.4208], ["N", 0.5, 0.5, 0.4208], ["N", 0.6667, 0.8333, 0.4208], ["N", 0.5, 0.0, 0.4208], ["N", 0.6667, 0.3333, 0.4208], ["N", 0.8333, 0.6667, 0.4208], ["N", 0.8333, 0.1667, 0.4208], ["Ga", 0.0, 0.5, 0.3788], ["Ga", 0.1667, 0.8333, 0.3788], ["Ga", 0.0, 0.0, 0.3788], ["Ga", 0.1667, 0.3333, 0.3788], ["Ga", 0.3333, 0.6667, 0.3788], ["Ga", 0.3333, 0.1667, 0.3788], ["Ga", 0.5, 0.5, 0.3788], ["Ga", 0.6667, 0.8333, 0.3788], ["Ga", 0.5, 0.0, 0.3788], ["Ga", 0.6667, 0.3333, 0.3788], ["Ga", 0.8333, 0.6667, 0.3788], ["Ga", 0.8333, 0.1667, 0.3788], ["N", 0.1667, 0.6667, 0.3651], ["N", 0.3333, 1.0, 0.3651], ["N", 0.1667, 0.1667, 0.3651], ["N", 0.3333, 0.5, 0.3651], ["N", 0.5, 0.8333, 0.3651], ["N", 0.5, 0.3333, 0.3651], ["N", 0.6667, 0.6667, 0.3651], ["N", 0.8333, 1.0, 0.3651], ["N", 0.6667, 0.1667, 0.3651], ["N", 0.8333, 0.5, 0.3651], ["N", 0.0, 0.8333, 0.3651], ["N", 1.0, 0.3333, 0.3651], ["H", 0.3333, 1.0, 0.3432], ["H", 0.1667, 0.1667, 0.3432], ["H", 0.3333, 0.5, 0.3432], ["H", 0.5, 0.8333, 0.3432], ["H", 0.6667, 0.6667, 0.3432], ["H", 0.6667, 0.1667, 0.3432], ["H", 0.8333, 0.5, 0.3432], ["H", 0.0, 0.8333, 0.3432], ["H", 1.0, 0.3333, 0.3432], ["Ga", 0.0066, 0.508, 0.003], ["Ga", 0.1697, 0.8352, 0.0015], ["Ga", 0.0037, 0.0066, 0.0032], ["Ga", 0.1556, 0.3281, 0.9994], ["Ga", 0.3383, 0.6713, 0.0009], ["Ga", 0.3272, 0.157, 0.9993], ["Ga", 0.4993, 0.4989, 0.0042], ["Ga", 0.6658, 0.8288, 0.9938], ["Ga", 0.4972, 0.0014, 0.998], ["Ga", 0.6679, 0.339, 0.0014], ["Ga", 0.8394, 0.6674, 0.9993], ["Ga", 0.8344, 0.1804, 0.9998], ["N", 0.174, 0.674, 0.0163], ["N", 0.3347, 0.9989, 0.0154], ["N", 0.1689, 0.1705, 0.0143], ["N", 0.3292, 0.4962, 0.0123], ["N", 0.5091, 0.8385, 0.012], ["N", 0.4942, 0.329, 0.0131], ["N", 0.6696, 0.667, 0.0122], ["N", 0.8313, 0.0037, 0.0095], ["N", 0.6644, 0.1683, 0.013], ["N", 0.8366, 0.5035, 0.015], ["N", 0.0031, 0.8395, 0.0138], ["N", 0.9987, 0.337, 0.0155], ["Ga", 0.1679, 0.6681, 0.0568], ["Ga", 0.3339, 0.9995, 0.0561], ["Ga", 0.1681, 0.1678, 0.0561], ["Ga", 0.3313, 0.4993, 0.0557], ["Ga", 0.5021, 0.8352, 0.0544], ["Ga", 0.4987, 0.3313, 0.0559], ["Ga", 0.6686, 0.6685, 0.0553], ["Ga", 0.8314, 0.9999, 0.0546], ["Ga", 0.6656, 0.166, 0.0553], ["Ga", 0.8341, 0.5007, 0.0562], ["Ga", 0.001, 0.8336, 0.056], ["Ga", 0.9998, 0.3337, 0.0565], ["N", 0.0, 0.5, 0.0694], ["N", 0.1667, 0.8333, 0.0694], ["N", 0.0, 0.0, 0.0694], ["N", 0.1667, 0.3333, 0.0694], ["N", 0.3333, 0.6667, 0.0694], ["N", 0.3333, 0.1667, 0.0694], ["N", 0.5, 0.5, 0.0694], ["N", 0.6667, 0.8333, 0.0694], ["N", 0.5, 0.0, 0.0694], ["N", 0.6667, 0.3333, 0.0694], ["N", 0.8333, 0.6667, 0.0694], ["N", 0.8333, 0.1667, 0.0694], ["Ga", 0.0, 0.5, 0.1114], ["Ga", 0.1667, 0.8333, 0.1114], ["Ga", 0.0, 0.0, 0.1114], ["Ga", 0.1667, 0.3333, 0.1114], ["Ga", 0.3333, 0.6667, 0.1114], ["Ga", 0.3333, 0.1667, 0.1114], ["Ga", 0.5, 0.5, 0.1114], ["Ga", 0.6667, 0.8333, 0.1114], ["Ga", 0.5, 0.0, 0.1114], ["Ga", 0.6667, 0.3333, 0.1114], ["Ga", 0.8333, 0.6667, 0.1114], ["Ga", 0.8333, 0.1667, 0.1114], ["N", 0.1667, 0.6667, 0.1251], ["N", 0.3333, 1.0, 0.1251], ["N", 0.1667, 0.1667, 0.1251], ["N", 0.3333, 0.5, 0.1251], ["N", 0.5, 0.8333, 0.1251], ["N", 0.5, 0.3333, 0.1251], ["N", 0.6667, 0.6667, 0.1251], ["N", 0.8333, 1.0, 0.1251], ["N", 0.6667, 0.1667, 0.1251], ["N", 0.8333, 0.5, 0.1251], ["N", 0.0, 0.8333, 0.1251], ["N", 1.0, 0.3333, 0.1251], ["Ga", 0.1667, 0.6667, 0.1671], ["Ga", 0.3333, 1.0, 0.1671], ["Ga", 0.1667, 0.1667, 0.1671], ["Ga", 0.3333, 0.5, 0.1671], ["Ga", 0.5, 0.8333, 0.1671], ["Ga", 0.5, 0.3333, 0.1671], ["Ga", 0.6667, 0.6667, 0.1671], ["Ga", 0.8333, 1.0, 0.1671], ["Ga", 0.6667, 0.1667, 0.1671], ["Ga", 0.8333, 0.5, 0.1671], ["Ga", 0.0, 0.8333, 0.1671], ["Ga", 1.0, 0.3333, 0.1671], ["N", 0.0, 0.5, 0.1808], ["N", 0.1667, 0.8333, 0.1808], ["N", 0.0, 0.0, 0.1808], ["N", 0.1667, 0.3333, 0.1808], ["N", 0.3333, 0.6667, 0.1808], ["N", 0.3333, 0.1667, 0.1808], ["N", 0.5, 0.5, 0.1808], ["N", 0.6667, 0.8333, 0.1808], ["N", 0.5, 0.0, 0.1808], ["N", 0.6667, 0.3333, 0.1808], ["N", 0.8333, 0.6667, 0.1808], ["N", 0.8333, 0.1667, 0.1808], ["Ga", 0.0, 0.5, 0.2227], ["Ga", 0.1667, 0.8333, 0.2227], ["Ga", 0.0, 0.0, 0.2227], ["Ga", 0.1667, 0.3333, 0.2227], ["Ga", 0.3333, 0.6667, 0.2227], ["Ga", 0.3333, 0.1667, 0.2227], ["Ga", 0.5, 0.5, 0.2227], ["Ga", 0.6667, 0.8333, 0.2227], ["Ga", 0.5, 0.0, 0.2227], ["Ga", 0.6667, 0.3333, 0.2227], ["Ga", 0.8333, 0.6667, 0.2227], ["Ga", 0.8333, 0.1667, 0.2227], ["N", 0.1667, 0.6667, 0.2365], ["N", 0.3333, 1.0, 0.2365], ["N", 0.1667, 0.1667, 0.2365], ["N", 0.3333, 0.5, 0.2365], ["N", 0.5, 0.8333, 0.2365], ["N", 0.5, 0.3333, 0.2365], ["N", 0.6667, 0.6667, 0.2365], ["N", 0.8333, 1.0, 0.2365], ["N", 0.6667, 0.1667, 0.2365], ["N", 0.8333, 0.5, 0.2365], ["N", 0.0, 0.8333, 0.2365], ["N", 1.0, 0.3333, 0.2365], ["H", 0.3333, 1.0, 0.2583], ["H", 0.1667, 0.1667, 0.2583], ["H", 0.3333, 0.5, 0.2583], ["H", 0.5, 0.8333, 0.2583], ["H", 0.6667, 0.6667, 0.2583], ["H", 0.6667, 0.1667, 0.2583], ["H", 0.8333, 0.5, 0.2583], ["H", 0.0, 0.8333, 0.2583], ["H", 1.0, 0.3333, 0.2583], ["O", 0.677, 0.8339, 0.7902], ["O", 0.2124, 0.7048, 0.6765], ["O", 0.567, 0.1894, 0.6832], ["O", 0.3463, 0.6177, 0.638], ["Si", 0.1125, 0.7677, 0.6684], ["O", 0.6084, 0.2514, 0.7942], ["N", 0.7006, 0.0496, 0.8787], ["O", 0.8805, 0.1931, 0.7306], ["Si", 0.4839, 0.4839, 0.8243], ["O", 0.7072, 0.39, 0.6422], ["N", 0.3079, 0.9819, 0.9106], ["O", 0.4552, 0.7369, 0.6969], ["O", 0.9132, 0.6947, 0.9638], ["O", 0.9831, 0.4835, 0.6414], ["Si", 0.7745, 0.3376, 0.7978], ["Si", 0.5891, 0.9167, 0.788], ["Ti", 0.9368, 0.8074, 0.7153], ["Si", 0.7499, 0.7748, 0.6618], ["Si", 0.3345, 0.7752, 0.7002], ["Si", 0.1969, 0.6678, 0.9514], ["Si", 0.8455, 0.2026, 0.6976], ["O", 0.4849, 0.5105, 0.8594], ["Si", 0.5569, 0.0409, 0.6755], ["O", 0.1357, 0.1249, 0.6753], ["Si", 0.2654, 0.0982, 0.6743], ["O", 0.5917, 0.4556, 0.7633], ["O", 0.737, 0.6368, 0.9221], ["O", 0.3296, 0.6379, 0.8728], ["O", 0.6065, 0.9823, 0.82], ["N", 0.9823, 0.1122, 0.8727], ["Ti", 0.7605, 0.6121, 0.7838], ["O", 0.8896, 0.8002, 0.7828], ["O", 0.7843, 0.8749, 0.9029], ["Si", 0.3318, 0.4783, 0.6507], ["O", 0.9005, 0.9399, 0.828], ["Si", 0.4744, 0.6064, 0.6992], ["O", 0.162, 0.1195, 0.8253], ["O", 0.3382, 0.6757, 0.9619], ["O", 0.5268, 0.6638, 0.907], ["Si", 0.8375, 0.3603, 0.6534], ["O", 0.844, 0.2731, 0.9595], ["O", 0.3298, 0.9707, 0.7457], ["Si", 0.2582, 0.0646, 0.739], ["O", 0.4291, 0.9404, 0.6963], ["O", 0.881, 0.4987, 0.9247], ["Si", 0.8378, 0.0383, 0.8926], ["O", 0.5018, 0.5734, 0.7312], ["N", 0.3369, 0.1568, 0.7075], ["O", 0.8312, 0.4984, 0.786], ["O", 0.9085, 0.0579, 0.7763], ["O", 0.2679, 0.0841, 0.9636], ["O", 0.0889, 0.9541, 0.7319], ["O", 0.7045, 0.0604, 0.6879], ["Si", 0.9814, 0.4544, 0.841], ["Si", 0.2563, 0.2207, 0.7993], ["O", 0.5469, 0.2356, 0.7434], ["Si", 0.3024, 0.8269, 0.7586], ["O", 0.5862, 0.7813, 0.8544], ["O", 0.1787, 0.7737, 0.8721], ["O", 0.2081, 0.8219, 0.9612], ["Si", 0.7529, 0.3376, 0.9405], ["Si", 0.8888, 0.6643, 0.9303], ["O", 0.7774, 0.6585, 0.7361], ["N", 0.428, 0.3287, 0.8082], ["O", 0.8666, 0.8666, 0.6864], ["O", 0.7108, 0.8577, 0.6395], ["Si", 0.0371, 0.0365, 0.8492], ["O", 0.0999, 0.4124, 0.834], ["O", 0.0266, 0.6021, 0.8249], ["O", 0.0177, 0.777, 0.912], ["Si", 0.1616, 0.6695, 0.8044], ["O", 0.8721, 0.1016, 0.9261], ["Si", 0.2068, 0.4478, 0.8066], ["O", 0.9742, 0.095, 0.6316], ["Si", 0.848, 0.9125, 0.7951], ["Si", 0.6189, 0.5248, 0.7311], ["O", 0.0686, 0.7533, 0.6354], ["Si", 0.4814, 0.6436, 0.8732], ["Si", 0.6032, 0.9367, 0.8533], ["O", 0.8377, 0.3421, 0.6881], ["O", 0.664, 0.2352, 0.9166], ["Ti", 0.6228, 0.4869, 0.6635], ["O", 0.294, 0.7479, 0.8257], ["O", 0.0627, 0.5392, 0.9662], ["O", 0.7847, 0.6628, 0.6436], ["O", 0.0669, 0.2445, 0.9653], ["O", 0.9858, 0.7082, 0.6925], ["N", 0.3083, 0.17, 0.7688], ["O", 0.0322, 0.3701, 0.9183], ["Si", 0.5142, 0.2434, 0.7103], ["O", 0.5147, 0.9923, 0.6429], ["O", 0.176, 0.3071, 0.7905], ["Si", 0.0227, 0.5011, 0.9071], ["O", 0.2631, 0.7236, 0.7313], ["O", 0.8241, 0.347, 0.831], ["O", 0.471, 0.0217, 0.96], ["O", 0.1694, 0.7756, 0.7801], ["O", 0.1741, 0.5487, 0.7869], ["O", 0.2004, 0.9325, 0.6742], ["Si", 0.8351, 0.1435, 0.7632], ["Si", 0.0614, 0.1899, 0.6578], ["N", 0.617, 0.6425, 0.6795], ["O", 0.1835, 0.3388, 0.6402], ["O", 0.5196, 0.1871, 0.8656], ["O", 0.4487, 0.91, 0.8659], ["O", 0.1617, 0.6393, 0.9178], ["O", 0.6676, 0.7888, 0.956], ["O", 0.3381, 0.4711, 0.685], ["O", 0.349, 0.1659, 0.6444], ["O", 0.9839, 0.2315, 0.6805], ["O", 0.4622, 0.4555, 0.6385], ["Si", 0.3066, 0.762, 0.8599], ["O", 0.6777, 0.3824, 0.9637], ["Si", 0.964, 0.2464, 0.9412], ["Si", 0.6777, 0.748, 0.9227], ["Si", 0.4944, 0.2793, 0.7762], ["O", 0.9803, 0.4842, 0.8748], ["O", 0.0991, 0.9541, 0.8687], ["O", 0.4323, 0.8307, 0.7756], ["Ti", 0.5319, 0.0946, 0.8906], ["Si", 0.3212, 0.9899, 0.9461], ["O", 0.8003, 0.2159, 0.638], ["Si", 0.1557, 0.884, 0.8912], ["N", 0.5953, 0.4206, 0.7021], ["O", 0.8647, 0.2796, 0.7813], ["O", 0.6474, 0.5841, 0.8136], ["O", 0.6683, 0.0378, 0.7643], ["O", 0.3715, 0.5344, 0.815]]}, "definitions": "The barrier for holes is the channel's valence edge less the insulator's, and that for electrons is the insulator's conduction edge less the channel's. By our own rule, the glass's valence edge passes over one filled level for every 20 anions, which in oxides usually puts it 0.2 to 0.7 eV under the highest, and with nitrogen can put it further. Its conduction edge passes over up to as many empty levels that are spread over fewer than ten atoms.", "run_times": ["r²SCAN and HSE06 on the channel's crystal (4 atoms): 11 s on 16 vCPUs (Intel Xeon).", "melt, quench and vibrations of the glass with PET-MAD, 6 runs (116 atoms): 2,760 to 3,113 s each on 4 vCPUs (AMD EPYC).", "r²SCAN relaxation of the glass in the DFT code, 6 runs (116 atoms): 142 to 260 s each on 16 vCPUs (AMD EPYC).", "levels of the glass in the DFT code, once with HSE06 and twice with dielectric-dependent PBE0, 6 runs (116 atoms): 180 to 379 s each on 16 vCPUs (AMD EPYC, Intel Xeon).", "melt and quench of the insulator on the channel with PET-MAD, 10 runs (296 atoms): 544 to 1,704 s each on 16 vCPUs (AMD EPYC, Intel Xeon).", "r²SCAN relaxation of the stack in the DFT code, 10 runs (386 atoms): 368 to 1,121 s each on 16 vCPUs (AMD EPYC, Intel Xeon)."]}